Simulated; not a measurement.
{"formula": "Co2WAl", "space_group": "P4/mmm", "property": "relaxed structure and formation energy", "method": {"name": "r²SCAN", "program": "dft", "known_error": "On magnetic metals in our tests, it missed measured formation enthalpies by 0.08 eV per atom and volumes by 2% on average. Its competing phases and elements may have used any of our builds. Put on one zero, their energies agreed within 0.13 meV per atom in nine of ten, but about one magnetic run in fifty ended in another state."}, "notes": ["A learned potential took the relaxation's first steps, and DFT finished it. No distortion of lower symmetry was looked for, except any that an order of spins or orbitals brings, so the crystal may be unstable against one.", "The values with spin–orbit coupling rest on a further run, with no atom moved and the spins started along c. All the others leave it out.", "The hull is built from a list of measured and predicted phases of these elements, in the same method. Most of those were relaxed by a learned potential and then loosely by DFT, which in a few left the potential's cell as it was.", "In our tests the cohesive energies of 22 transition metals missed by 0.4 eV per atom on average, and a compound carries its elements' errors in proportion.", "The states at the Fermi level are averaged over about 0.1 eV.", "r²SCAN puts the magnetic metals Cr, Fe and Co too low in energy beside many of their compounds, so one that has been made can seem unstable, most of all where that element is among its competing phases. In our tests, the formation energies of CoSb, Co₂P, Zr₂Co, HfCo₂, FeGe, FeSi and Cr₃Si lay about 0.1 to 0.2 eV per atom above measured ones, but those of Pt's alloys with Cr or Fe (CrPt₃, FePt, FePt₃ and Fe₃Pt) lay about as far below.", "r²SCAN can give a metal moments that are too large, or that the real one lacks, and can choose the wrong order."], "structure": {"cell": {"a": 2.757, "c": 6.514}, "sites": [["Co", "2g", 0, 0, 0.267], ["W", "1c", 0.5, 0.5, 0], ["Al", "1d", 0.5, 0.5, 0.5]], "relaxed_in": "r²SCAN", "before_relaxation": {"source": "a calculated one from the Alexandria database", "space_group": "P4/mmm", "cell": {"a": 2.733, "c": 6.614}, "sites": [["Co", "2g", 0, 0, 0.2689], ["W", "1c", 0.5, 0.5, 0], ["Al", "1d", 0.5, 0.5, 0.5]]}}, "values": {"formation_energy_eV_per_atom": -0.204, "energy_above_hull_meV_per_atom": 65, "cohesive_energy_eV_per_atom": 5.46, "band_gap_eV": 0.0, "states_at_fermi_level_per_eV_per_atom": 0.3, "unenhanced_sommerfeld_coefficient_mJ_per_K2_per_mol_of_atoms": 0.71, "density_g_per_cm3": 11.02, "volume_Å3_per_atom": 12.38, "magnetic_order": "antiferromagnetic", "kind_of_order_is_decided_in_this_method": true, "net_moment_μB_per_formula_unit": 0.0, "formation_energy_with_spin_orbit_eV_per_atom": -0.197, "band_gap_with_spin_orbit_eV": 0.0, "states_at_fermi_level_with_spin_orbit_per_eV_per_atom": 0.31, "dimensions_of_bonding": 3, "is_polar": false, "nearest_neighbours_Å": {"Co–Al": 2.47, "Co–W": 2.61}, "neighbours": {"Co": "4 Al at 2.47 Å, 4 W at 2.61 Å and 4 Co at 2.76 Å", "W": "8 Co at 2.61 Å and 4 W at 2.76 Å [cuboctahedron]", "Al": "8 Co at 2.47 Å and 4 Al at 2.76 Å [distorted cuboctahedron]"}, "shortest_distances_of_other_pairs_Å": {"W–Al": 3.26}, "lowest_mixture_of_other_formulas": [{"formula": "CoAl", "space_group": "Pm-3m", "share_of_atoms": 0.5, "formation_energy_eV_per_atom": -0.537, "structure_is_from": "the Materials Project"}, {"formula": "Co", "share_of_atoms": 0.25}, {"formula": "W", "share_of_atoms": 0.25}], "energy_above_that_mixture_meV_per_atom": 65}, "notes_on_the_results": {"notes": ["The formation energy is relative to ferromagnetic fcc Co (lower in r²SCAN than its usual form), bcc W and fcc Al.", "Another structure of this formula, one built by analogy with a form of Fe₂WAl, in space group Fm-3m, lies 10 meV per atom above the crystal."]}, "run_times": {"relaxation_and_ground_state": ["The learned potential PET-OMat, first guess at the structure, which DFT may not use (4 atoms): 8 s on 4 vCPUs (AMD EPYC).", "r²SCAN single point, 30 runs: from 4 s (4 atoms, 1,000 k-points, light settings) to 30 s (8 atoms, 500 k-points, spin-polarised, light settings) on 4 vCPUs (AMD EPYC), summing to 6.9 min.", "r²SCAN single point (8 atoms, 936 k-points, spin-polarised): 13 s on 16 vCPUs (AMD EPYC).", "r²SCAN relaxation, 5 runs (4 atoms): from 15 s (768 k-points, 7 steps) to 24 s (726 k-points, spin-polarised, 6 steps) on 4 vCPUs (AMD EPYC), summing to 99 s.", "r²SCAN relaxation, 6 runs: from 12 s (8 atoms, 400 k-points, spin-polarised, 7 steps) to 24 s (4 atoms, 4,046 k-points, spin-polarised, 5 steps) on 16 vCPUs (AMD EPYC), summing to 90 s.", "r²SCAN single point with band energies (8 atoms, 972 k-points, bands at 210 k-points, spin-polarised): 16 s on 16 vCPUs (AMD EPYC).", "r²SCAN single point with density of states (8 atoms, 243 k-points, 1,944-point k-mesh for the density of states, spin-polarised): 12 s on 16 vCPUs (AMD EPYC).", "r²SCAN+SOC single point with density of states (8 atoms, 243 k-points, 1,944-point k-mesh for the density of states): 22 s on 16 vCPUs (AMD EPYC).", "Together these used 75 vCPU-minutes."]}}